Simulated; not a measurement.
{"formula": "CaRuO3", "space_group": "R-3c", "property": "band gap", "method": {"name": "HSE06, without phonons or spin–orbit coupling", "program": "dft", "known_error": "In our tests HSE06 and r²SCAN disagreed on which magnets are half-metals, as on Co₂MnSi and Co₂FeSi, and we have no test of one spin's gap against measurement."}, "notes": ["HSE06 exaggerates a metal's splitting of the spins, and can make a half-metal of one that really has no such gap, or no moments.", "The calculation keeps the crystal's symmetry, so it could miss a gap that needs orbitals or charges to order, or atoms to pair.", "Spin–orbit coupling, which is left out, can open a gap in a partly filled 4d or 5d shell.", "The remaining notes are on the crystal's structure and ground state.", "Without a U, r²SCAN can turn an insulating oxide or halide with moments into a metal.", "r²SCAN can give a metal moments that are too large, or that the real one lacks, and can choose the wrong order."], "caution": "Some of these results are doubtful; see the notes after them.", "structure": {"cell": {"a": 5.515, "c": 13.002}, "sites": [["Ca", "6a", 0, 0, 0.25], ["Ru", "6b", 0, 0, 0], ["O", "18e", 0.4154, 0, 0.25]], "relaxed_in": "r²SCAN", "starting_structure": "a calculated one from the Open Quantum Materials Database"}, "values": {"band_gap_eV": 0.0, "gap_of_one_spin_eV": 2.43}, "measured": ["Measured on CaRuO3 (Pnma): band gap 0 eV (a metal, no gap)."], "ground_state": {"method": "r²SCAN", "program": "dft", "energy_above_hull_meV_per_atom": 30, "band_gap_eV": 0.0, "magnetic_order": "ferromagnetic"}, "notes_on_the_results": {"notes": ["It is a half-metal in HSE06: the majority spin has a gap of 2.43 eV, with the Fermi level about 0.7 eV above the gap's lower edge.", "HSE06's state is the lower of two that were found with the d or f orbitals filled differently, by 13 meV per atom.", "In r²SCAN it is a half-metal too.", "The remaining notes are on the crystal's structure and ground state.", "The crystal lies 30 meV per atom above another structure of this formula, a measured one (COD 1533864) in space group Pnma.", "The Ru ions lie on a symmetry axis and, by a rough count from the net moment, may have their d level partly filled, and no run started from a Jahn–Teller distortion that alternates from ion to ion. So r²SCAN could have missed a gap that needs such a distortion, or an order of the orbitals or charges.", "The ground state leaves out spin–orbit coupling, which is strong on Ru, and can change or remove the moments, and with them the order and any gap."]}, "run_times": {"this_property": ["HSE06 single point with band energies (10 atoms, 5×5×5 k-mesh, bands at 8 k-points, spin-polarised): 2.6 min on 16 vCPUs (AMD EPYC).", "PBEsol+U single point, 3 runs (10 atoms, 3×3×3 k-mesh, spin-polarised): 13 to 18 s each on 4 vCPUs (Intel Xeon), summing to 45 s.", "PBEsol+U search for the lowest filling of the orbitals (10 atoms, 3×3×3 k-mesh, spin-polarised, light settings): 2.9 min on 4 vCPUs (Intel Xeon).", "PBEsol+U single point, 3 runs (10 atoms, 3×3×3 k-mesh, spin-polarised): 13 to 22 s each on 4 vCPUs (Intel Xeon), summing to 55 s.", "HSE06 single point with band energies (10 atoms, 5×5×5 k-mesh, bands at 8 k-points, spin-polarised): 71 s on 16 vCPUs (AMD EPYC).", "Together these used 78 vCPU-minutes."]}}